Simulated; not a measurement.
{"formula": "Sr8Au2In", "space_group": "C2/m", "property": "Bader charges", "method": {"name": "r²SCAN, with Bader's analysis of the density", "program": "our DFT code", "known_error": "In our tests on over 100 crystals, our DFT code's and VASP's mean charges of an element differed by 0.01 e in the median, and by about 0.3 e at most, in perchlorates, where our DFT code's match a calculation with all the electrons."}, "notes": ["Sites are numbered by element in the order of the structure's list, and are given only where an element's atoms differ by 0.05 e or more.", "A Bader charge is not an oxidation state: in a salt it's usually smaller, and in an alloy it also counts how the atoms share the space.", "Our own script averages the atoms' charges, and gives any maximum of the density on a bond between two like atoms of a non-metal or metalloid to those atoms.", "Electrons between the atoms, as in an electride, count as an atom's unless the density has a maximum there.", "The values leave out spin–orbit coupling."], "structure": {"cell": {"a": 10.078, "b": 14.575, "c": 6.121, "beta": 103.86}, "sites": [["Sr", "4g", 0, 0.243, 0], ["Sr", "4i", 0.3709, 0, 0.1966], ["Sr", "8j", 0.1925, 0.1318, 0.5867], ["Au", "4h", 0, 0.3159, 0.5], ["In", "2a", 0, 0, 0]], "relaxed_in": "r²SCAN", "starting_structure": "a calculated one from the Alexandria database"}, "values": {"mean_charges_e": {"Sr": 1.03, "Au": -2.74, "In": -2.77}, "charges_of_unlike_sites_e": {"Sr1": 1.06, "Sr2": 1.1, "Sr3": 0.99}, "mean_basin_volumes_Å3": {"Sr": 29.2, "Au": 61.9, "In": 79.0}}, "ground_state": {"method": "r²SCAN", "program": "our DFT code", "energy_above_hull_meV_per_atom": 74, "magnetic_order": "none"}, "run_times": {"this_property": ["Our DFT code, r²SCAN single point with Bader charges (11 atoms, 200 k-points): 22 s on 16 vCPUs (AMD EPYC)."]}}